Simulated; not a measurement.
{"formula": "Ba2Cu5F14", "space_group": "C2/c", "property": "vacancy", "of": {"defect": "Cu vacancy", "site": ["Cu", "8f", 0.0353, 0.3592, 0.6399], "charge": 0}, "method": {"name": "r²SCAN supercell, relaxed in a fixed cell", "program": "dft", "known_error": "In 25 pure metals the vacancy's energy was 0.3 eV from the measured one on average and up to 1.1 eV off, and five vacancies other than O's in compounds with a gap were 0.2 to 1.1 eV too low; no alloy or metallic compound was checked, and of magnetic compounds only two oxides, whose O vacancies were 0.3 and 0.9 eV too high."}, "notes": ["It is in an antiferromagnetic supercell of 126 atoms that repeats every 10.4 Å.", "In the compound the chemical potential of Cu is at most its element's, and wherever it is lower, the vacancy costs less by as much.", "Only the neutral defect was calculated, though in a crystal with a gap a charged one may cost less.", "An element's sites are numbered in the order in which the structure lists them.", "The remaining notes are on the crystal's structure and ground state.", "r²SCAN can choose the wrong magnetic order, or give one to a crystal that really has none."], "caution": "Some of these results are doubtful; see the notes after them.", "values": {"formation_energy_with_its_atom_put_in_its_element_eV": 3.03, "the_same_with_no_atom_moved_eV": 5.29, "element_as": "fcc Cu (space group Fm-3m)", "change_of_net_moment_muB": null}, "structure": {"cell": {"a": 18.123, "b": 6.637, "c": 10.358, "beta": 117.19}, "sites": [["Ba", "8f", 0.1628, 0.1165, 0.1299], ["Cu", "4e", 0, 0.1471, 0.25], ["Cu", "8f", 0.0353, 0.3592, 0.6399], ["Cu", "8f", 0.1751, 0.3808, 0.4921], ["F", "8f", 0.0314, 0.0742, 0.6412], ["F", "8f", 0.0364, 0.3526, 0.1327], ["F", "8f", 0.0769, 0.3711, 0.8883], ["F", "8f", 0.1094, 0.1482, 0.3955], ["F", "8f", 0.1409, 0.3407, 0.6408], ["F", "8f", 0.2223, 0.3654, 0.3633], ["F", "8f", 0.2506, 0.4211, 0.1059]], "relaxed_in": "r²SCAN", "starting_structure": "a measured one from the Crystallography Open Database"}, "ground_state": {"method": "r²SCAN", "program": "dft", "energy_above_hull_meV_per_atom": 0, "magnetic_order": "antiferromagnetic"}, "notes_on_the_results": {"notes": ["Of the sites that DFT relaxed, the cheapest is Cu2.", "Relaxing moves the nearest atoms: 4 F by 0.26 to 0.52 Å outwards. The distances that shorten by 0.4 Å or more, to under 3.6 Å, are 2 Ba–F from 3.31 to 2.88 Å and 2 F–F from 3.27 to 2.78 Å.", "It has a net moment of 0.72 μB. This cell's electrons don't divide between the spins in whole numbers, as a lone defect's would, so its moment is unsure. The crystal's gap in r²SCAN is 1.19 eV, and the vacancy leaves 1.0 empty states in it, about 0.9 eV above the valence band, and 2.0 holes in the valence band or near it. Further empty levels lie down to about 0.3 eV under the conduction band. Electrons or holes crowd the band of so small a cell, and an estimate of that, 0.06 eV, has been taken off the energy.", "Many real oxides, nitrides and halides trap a hole on one or two anions beside a cation's vacancy, and a functional without exact exchange tends to spread it. So such a vacancy's empty levels may lie much deeper in the gap, and nothing here shows that it is a shallow acceptor.", "A learned potential (PET-OMat) gave DFT its first guesses. It also pushed the atoms around this vacancy to look for other minima, and the lowest that it reached in that way led DFT to a higher form. From the undistorted crystal, DFT reached the same energy. 12 further starting structures for DFT had a new bond between two of the vacancy's anions. Those gave no clearly lower form. Also relaxed: Cu1, 0.08 eV higher (its largest move is F's 0.60 Å and its shortest new contact is Cu–F at 1.99 Å); Cu2 from a pushed guess, 0.31 eV higher (its largest move is Cu's 1.60 Å and its shortest new contact is Cu–F at 1.83 Å); Cu3 from its first guess, 0.39 eV higher (its largest move is F's 0.68 Å and its shortest new contact is Cu–F at 1.88 Å); Cu3 from a pushed guess, 0.54 eV higher.", "The remaining notes are on the crystal's structure and ground state.", "Without a U, the gap in r²SCAN of a compound with moments on an open d shell can be several times too narrow."]}, "run_times": {"this_property": ["The learned potential PET-OMat, relaxations of a supercell with a vacancy (125 atoms, 3 defect positions): 2.8 min on 16 vCPUs (AMD EPYC).", "r²SCAN relaxation in a fixed cell, 21 runs (4 k-points, spin-polarised): from 2.6 min (125 atoms, 7 steps) to 5.4 min (125 atoms, 12 steps) on 16 vCPUs (AMD EPYC), summing to 80 min.", "r²SCAN single point, 29 runs (spin-polarised): from 21 s (42 atoms, 12 k-points) to 5.7 min (125 atoms, 12 k-points) on 16 vCPUs (AMD EPYC), summing to 51 min.", "Together these used 36 vCPU-hours.", "Its runs, timed or not, include those on the perfect crystal, but not any shared ones behind its element's energy."]}}